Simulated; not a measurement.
{"formula": "NaClO3", "space_group": "P2_13", "property": "the elastic constants, and the bulk, shear and Young's moduli", "method": {"name": "small strains, starting from the crystal as relaxed in PBE+D3", "program": "our DFT code", "run_in": "PBE+D3", "as_run": ["Our DFT code strained the relaxed crystal, in PBE+D3."], "in_general": "The cell is strained slightly along each independent direction, its atoms are relaxed, and the elastic constants are read from the stresses, in the ground state's own method and magnetic order. The moduli are Hill's means for a dense polycrystal at 0 K. They say how a perfect crystal gives at first, and nothing of when it yields or breaks. Our DFT code, VASP or ABINIT gives the forces and stresses, and our own scripts fit the constants to them. Outside our DFT code they also relax the atoms, and they correct VASP's stress for its cutoff."}, "notes": ["Our DFT code strained the relaxed crystal, in PBE+D3."], "structure": {"cell": {"a": 6.585}, "sites": [["Na", "4a", 0.0685, 0.0685, 0.0685], ["Cl", "4a", 0.4161, 0.4161, 0.4161], ["O", "12b", 0.0009, 0.1992, 0.4045]], "relaxed_in": "PBE+D3", "starting_structure": "a measured one from the Crystallography Open Database"}, "values": {"bulk_modulus_in_GPa": 29, "shear_modulus_in_GPa": 15, "Young's_modulus_in_GPa": 38}, "notes_on_the_results": {"notes": ["Elastic constants in GPa (atoms relaxed under strains of about 1%): C₁₁ = 54.9, C₁₂ = 15.7, C₄₄ = 12.3.", "A polycrystal, by Hill's mean: bulk modulus 28.7 GPa, shear modulus 14.9 GPa, Young's modulus 38.0 GPa, Poisson's ratio 0.28."]}, "run_times": {"this_calculation": ["Our DFT code, PBE+D3 relaxation in a fixed cell for the elastic constants, 2 runs (20 atoms, 5×5×5 k-mesh): 82 s (8 steps) and 82 s (7 steps) on 16 vCPUs (AMD EPYC).", "Our DFT code, PBE+D3 relaxation in a fixed cell for the elastic constants (20 atoms, 5×5×5 k-mesh, 3 steps): 14 s on 4 vCPUs (AMD EPYC).", "Together these used 45 vCPU-minutes."]}}